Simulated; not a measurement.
{"formula": "CaGaGe", "space_group": "C2/m", "property": "optical response and colour of a metal", "method": {"name": "r²SCAN", "program": "dft", "known_error": "In our tests on 21 metals, its reflectance near 633 nm missed the measured one by 4 percentage points in the median, but by 19 to 28 in copper, TiN and AuAl₂, and in an earlier test by 38 in VN."}, "notes": ["The spectrum is that of independent particles, without local fields or spin–orbit coupling. The free electrons' damping isn't calculated, but taken as 0.1 eV. The transitions between bands are smeared by 0.1 eV, and their lifetimes, which would smooth peaks and dips, are left out.", "A reflectance is a flat surface's at normal incidence, and the colour is that of its mirror reflection in daylight. They and ε are means over polarisations. The film is free-standing and has that mean ε, and the sunlight is AM1.5G. The sphere is far smaller than the wavelength, and a value for a range is a mean over photon energy.", "The lowest plasmon is taken as the first energy at which ε₁ rises through zero with an ε₂ under 2, or under 5 if that zero is sharp. The strongest peak of energy loss can lie far higher. Over 8 eV ε₁ often grazes zero, so the plasmon can be many eV wide, and another zero could have counted. Its energy hasn't been tested against measurement."], "structure": {"cell": {"a": 10.782, "b": 4.136, "c": 7.156, "beta": 125.83}, "sites": [["Ca", "4i", 0.0569, 0, 0.3162], ["Ga", "4i", 0.3482, 0, 0.9344], ["Ge", "4i", 0.3167, 0, 0.2773]], "relaxed_in": "r²SCAN", "starting_structure": "a calculated one from the Alexandria database"}, "values": {"unscreened_plasma_energy_of_free_electrons_eV": 3.29, "least_unscreened_plasma_energy_over_polarisations_eV": 2.8, "polarisation_of_plasmon_and_onset": "in the direction in which the crystal conducts best", "lowest_plasmon_eV": 13.96, "interband_onset_eV": null, "reflectance_percent": {"450 nm": 55, "550 nm": 54, "633 nm": 52, "650 nm": 52}, "permittivity_at_633_nm": {"ε1": 13, "ε2": 23}, "interband_ε2": {"0.5 eV": 13, "0.75 eV": 14, "1 eV": 15, "1.25 eV": 18, "1.5 eV": 21, "2 eV": 24, "3 eV": 23, "5 eV": 6.1}, "colour_CIELAB": {"L*": 78, "a*": 0, "b*": -1, "C*": 1}, "sunlight_absorbed_by_an_opaque_piece_percent": 48, "daylight_through_a_10_nm_film_percent": 18, "width_of_hyperbolic_range_eV": 0.0, "absorption_of_a_small_sphere_in_water_um2_per_um3": {"400 to 700 nm": 9.4, "700 to 1350 nm": 3.7}, "mean_interband_ε2_from_800_to_2500_nm": 16}, "ground_state": {"method": "r²SCAN", "program": "dft", "energy_above_hull_meV_per_atom": 75, "magnetic_order": "none"}, "notes_on_the_results": {"notes": ["The free electrons' plasma energy is 3.29 eV (4.1 nearly perpendicular to the bc plane, 2.8 at 9° from c and 2.8 along b). The plasmon is given for light polarised in the direction in which the crystal conducts best. That polarisation's ε₁ first rises through zero at 0.80 eV, but with an ε₂ of 23 that is too damped to count as a plasmon. The lowest zero that is sharp, or has little loss, is the plasmon at 13.96 eV.", "Up to 8 eV, the mean ε₂ of the transitions between bands has a local peak of 25 at 2.2 eV. For light polarised in the direction in which the crystal conducts best, the ε₂ of the transitions between bands is already over 1 at 0.3 eV, the lowest energy that is looked at, so no onset is given. A clear window, in which it stays under 1 just above the plasmon, is looked for only where the plasmon lies under 5 eV.", "At 633 nm, depending on the polarisation, the reflectance runs from 49 to 58%, a contrast of 9 points.", "The absorption of a small sphere of it in water has no strong, clear peak between 0.5 and 5 eV, but rises to 78 μm² per μm³ by 5 eV. The sphere's plasmon needs ε₁ near −3.5 and a small ε₂.", "From 2.73 eV to 3.11 eV, ε₁ is negative for one polarisation and positive for another, and that is the widest of several such stretches. But to count as hyperbolic it has to be larger in size than ε₂ in both, and no such range is 0.05 eV wide. Within that stretch it comes nearest at 2.96 eV, where ε is −4.9 + 22i nearly perpendicular to the ab plane and 5.7 + 27i along b.", "The remaining notes are on the crystal's structure and ground state.", "The crystal lies 75 meV per atom above another structure of this formula, a measured one (COD 1539877) in space group P6_3/mmc."]}, "run_times": {"this_property": ["r²SCAN single point with independent-particle optics (6 atoms, 450 k-points, 86 bands, k·p interpolation between the k-points): 37 s on 4 vCPUs (AMD EPYC)."]}}